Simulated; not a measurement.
{"formula": "Sr3Au2Al4", "space_group": "C2/m", "property": "orbital make-up of the electronic states", "method": {"name": "r²SCAN, with Löwdin's projections of the states", "program": "our DFT code", "known_error": "In our tests on 61 crystals, our DFT code and VASP agreed within 0.05 eV on a centre and 1 point on a share nine times in ten, but another choice of orbitals often changes a share by 10 to 60% of itself, and typically moves a centre by 0.1 eV, or by 0.3 for an early metal's d and 0.7 for a metal's p."}, "notes": ["Our DFT code projects the states on free atoms' orbitals, made orthogonal by Löwdin's method, and our own script averages over energy, so counts and shares are approximate.", "A shell's centre is the mean energy of the middle 80% of its filled states, over all its element's atoms, and its marks are the means around their 10% and 90% points. Its count includes its share of the bonds, so a formally empty shell has one too.", "Energies are from the Fermi level, and states are counted down to −12 eV, or −17 for Al 3p. A shell may have gaps between its marks, so its centre is a mean and needn't be a level. Weight in a distant band can pull a mark far out, and the centre too.", "Densities of states are of both spins, and are converged to about 5%, except beside narrow peaks and in dips. Those at the Fermi level are averaged over about 0.1 eV, so beside a steep edge they take in its tail.", "The rest of the states lies in shells that aren't named, such as most elements' outer s, or in no orbital, as between the atoms. Most metals' empty p shells aren't projected on, so their neighbours' counts and shares take in part of that weight.", "The empty d shell of Sr is projected on for the shares, and not for the counts.", "The d shell of Sr is wide enough to take in part of the neighbours' states, so its weight at the Fermi level can be too high.", "These states are calculated without spin–orbit coupling, which would split Au 5d."], "values": {"filled_shells": {"Au 5d": {"electrons_per_atom": 9.7, "centre_eV": -4.9, "lower_mark_eV": -5.7, "upper_mark_eV": -4.3}, "Al 3p": {"electrons_per_atom": 2.7, "centre_eV": -1.98, "lower_mark_eV": -5.4, "upper_mark_eV": -0.3}}, "states_at_the_fermi_level_per_eV_per_atom": 0.49, "mean_states_per_eV_per_atom_in_ranges_from_the_fermi_level": {"−1.5 to 0 eV": 0.55, "−0.3 to 0 eV": 0.54, "0 to 0.3 eV": 0.56, "0 to 1.5 eV": 0.52}, "shares_at_the_fermi_level_percent": {"Al 3p": 56, "Sr 4d": 28, "Au 5d": 3, "the rest": 13}, "states_at_the_fermi_level_per_eV_per_atom_of_its_element": {"Sr 4d": 0.42, "Au 5d": 0.075, "Al 3p": 0.62}}, "structure": {"cell": {"a": 11.911, "b": 4.495, "c": 9.087, "beta": 103.32}, "sites": [["Sr", "2a", 0, 0, 0], ["Sr", "4i", 0.3269, 0, 0.3413], ["Au", "4i", 0.3923, 0, 0.7251], ["Al", "4i", 0.0445, 0, 0.3765], ["Al", "4i", 0.2724, 0, 0.9348]], "relaxed_in": "r²SCAN", "starting_structure": "a calculated one from the Alexandria database"}, "ground_state": {"method": "r²SCAN", "program": "our DFT code", "energy_above_hull_meV_per_atom": 55, "magnetic_order": "none"}, "notes_on_the_results": {"notes": ["Within 1.5 eV of the Fermi level the density of states, per eV and atom and averaged over about 0.1 eV, is highest (0.65) at −0.70 eV. Within 1.5 eV of the Fermi level it is lowest (0.39) at the upper end of that range."]}, "run_times": {"this_property": ["Our DFT code, r²SCAN single point with density of states, 2 runs (9 atoms, 324 k-points, 2,048-point k-mesh for the density of states): 43 to 51 s each on 16 vCPUs (AMD EPYC).", "Of these, the runs added for the analysis of the shells (methods run: r²SCAN) used 14 vCPU-minutes.", "Of these, the runs added for the analysis of the Fermi level (methods run: r²SCAN) used 11 vCPU-minutes.", "A calculation may also rest on runs that weren't added for it."]}}